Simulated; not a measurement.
{"formula": "MgTiSiO5", "space_group": "Cc", "property": "lattice thermal conductivity", "of": {"temperature_K": 300}, "method": {"name": "the phonons' Boltzmann equation with three-phonon, four-phonon and isotope scattering, and wave-like tunnelling between branches, on forces from r²SCAN", "program": "The DFT code, phono3py 4.13 and FourPhonon 1.3, with our own scripts for the force constants", "known_error": "In our test of r²SCAN near 300 K on 44 crystals that are bonded in three dimensions, it lay typically 13% above single crystals' measured values and 50% above polycrystals', and one in ten was off by a factor of 2."}, "notes": ["The crystal is taken as perfectly ordered, and any mixing of its elements on one kind of site, as in a solid solution, would usually lower the conductivity, and greatly if their masses differ widely.", "The conductivity is a mean over directions, for the perfect lattice as it is at 0 K, whether or not that survives to this temperature.", "The force constants were fitted to the forces in 142 randomly displaced supercells, with Born charges found by perturbation theory with r²SCAN.", "The strongest bonds set the cubic forces' share, which says little of a loosely held atom.", "The carriers' medians are weighted by the heat that each mode carries, and that of the free path needn't be the product of the other two. These medians follow whichever modes still carry the heat, so more scattering can raise them.", "Branches are counted from the lowest at each wavevector.", "The phonons' mesh has 490 wavevectors, and a listed mode's share of the heat is that of all its equivalent wavevectors together. The modes nearest Γ also stand for the longer waves that the mesh misses, so their shares, and those of the lowest frequencies, depend on the mesh.", "Tunnelling between branches is in the conductivity, and is left out of the shares of the heat and of the medians.", "An element's sites are numbered in the order in which the structure lists them.", "Wavevectors q are in the reciprocal axes of the conventional cell.", "The remaining notes are on the crystal's structure and ground state.", "In a wide-gap oxide of Ti, V, Nb, Ta, Mo or W, the gap in r²SCAN is typically 0 to 15% below the measured edge of absorption, by our tests."], "caution": "The crystal's structure or ground state is in some doubt; see the notes after the results.", "structure": {"cell": {"a": 6.817, "b": 8.139, "c": 7.076, "beta": 115.12}, "sites": [["Mg", "4a", 0, 0.1771, 0], ["Ti", "4a", 0.0668, 0.5108, 0.3018], ["Si", "4a", 0.0835, 0.1583, 0.5641], ["O", "4a", 0.0221, 0.2549, 0.7336], ["O", "4a", 0.0647, 0.4149, 0.0656], ["O", "4a", 0.1728, 0.2883, 0.4447], ["O", "4a", 0.2486, 0.0078, 0.681], ["O", "4a", 0.3795, 0.447, 0.901]], "relaxed_in": "r²SCAN", "starting_structure": "a calculated one from the Alexandria database"}, "values": {"conductivity_W_per_m_K": 4.1, "conductivity_by_axis_W_per_m_K": {"a": 3.7, "b": 4.5, "c": 3.8}, "principal_conductivities_W_per_m_K": [3.5, 4.3, 4.5], "isotopically_pure_conductivity_W_per_m_K": 4.1, "conductivity_in_100_nm_grains_W_per_m_K": 3.4, "conductivity_by_axis_within_one_100_nm_grain_W_per_m_K": {"a": 3.0, "b": 3.8, "c": 3.1}, "frequency_below_which_heat_is_carried_in_100_nm_grains_cm-1": {"50%": 103, "90%": 339}, "percent_of_heat_by_the_lowest_three_branches_in_100_nm_grains": 60, "lattice_thermal_diffusivity_mm2_per_s": 1.6, "isochoric_heat_capacity_MJ_per_m3_K": 2.56, "heat_carriers": {"median_free_path_nm": 15, "median_speed_km_per_s": 3.8, "median_lifetime_ps": 3.2, "percent_of_heat_capacity_that_carries_half_the_heat": 0.73}, "frequency_below_which_heat_is_carried_cm-1": {"50%": 80, "90%": 295}, "percent_of_heat_by_frequency_cm-1": {"0 to 50": 28, "50 to 100": 32, "100 to 150": 15, "150 to 200": 9, "200 to 250": 4, "250 to 300": 3, "300 to 350": 2, "350 to 400": 2, "400 to 450": 1, "over 450": 5}, "percent_of_heat_by_branch": {"1": 28, "2": 28, "3": 13, "4": 5, "5": 3, "6": 3, "7 to 48": 21}, "modes_that_carry_the_most_heat": [{"branch": 1, "at": "q = (0, 0, 1/7)", "equivalent_wavevectors": 2, "frequency_cm-1": 33, "speed_km_per_s": 4.3, "lifetime_ps": 41, "percent_of_heat": 3.8}, {"branch": 1, "at": "q = (0, 1/5, 0)", "equivalent_wavevectors": 2, "frequency_cm-1": 37, "speed_km_per_s": 4.3, "lifetime_ps": 31, "percent_of_heat": 3.5}, {"branch": 2, "at": "q = (0, 0, 1/7)", "equivalent_wavevectors": 2, "frequency_cm-1": 41, "speed_km_per_s": 6.0, "lifetime_ps": 18, "percent_of_heat": 3.2}, {"branch": 2, "at": "q = (1/7, 0, 0)", "equivalent_wavevectors": 2, "frequency_cm-1": 37, "speed_km_per_s": 4.6, "lifetime_ps": 24, "percent_of_heat": 2.7}, {"branch": 2, "at": "q = (0, 1/5, 0)", "equivalent_wavevectors": 2, "frequency_cm-1": 41, "speed_km_per_s": 4.9, "lifetime_ps": 17, "percent_of_heat": 2.4}, {"branch": 2, "at": "q = (1/7, 0, −1/7)", "equivalent_wavevectors": 2, "frequency_cm-1": 38, "speed_km_per_s": 6.5, "lifetime_ps": 10.0, "percent_of_heat": 2.2}, {"branch": 1, "at": "q = (0, 1/5, 1/7)", "equivalent_wavevectors": 4, "frequency_cm-1": 50, "speed_km_per_s": 4.4, "lifetime_ps": 12, "percent_of_heat": 2.1}, {"branch": 3, "at": "q = (1/7, 0, 0)", "equivalent_wavevectors": 2, "frequency_cm-1": 66, "speed_km_per_s": 8.2, "lifetime_ps": 6.3, "percent_of_heat": 2.1}], "heat_capacity_weighted_anharmonic_linewidth_percent_of_frequency": 3.4, "cubic_forces_at_classical_thermal_displacements_percent_of_harmonic": 14, "four_phonon_percent_of_heat_carrying_phonons_scattering": 9, "tunnelling_percent_of_conductivity": 21}, "ground_state": {"method": "r²SCAN", "program": "dft", "energy_above_hull_meV_per_atom": 62, "magnetic_order": "none"}, "notes_on_the_results": {"notes": ["The direction of the lowest principal value lies 30° from a.", "The conductivity would be 8% higher without four-phonon scattering, and 1% lower in the relaxation-time approximation.", "Our own correction for the longest sound waves, which phono3py's mesh samples poorly, gives 13% of the conductivity.", "The grains' walls are taken to scatter every phonon. The conductivity in grains includes 0.89 W/(m K) of tunnelling, which was calculated again with the walls' scattering added to the modes' widths. The values by axis within one grain include tunnelling.", "Tunnelling isn't calculated again for the mean values without four-phonon scattering and with one isotope of each element, but is held at 0.88 W/(m K).", "By the fitted force constants, the lowest optical mode at Γ is 86 cm⁻¹, with 81% of its kinetic energy on O (35% on O1 and 30% on O4); and the lowest mode of the waves that double the cell, at q = (1/2, 1/2, 1/2), is 75 cm⁻¹, with 62% of its kinetic energy on O (23% on O4 and 21% on O1), 17% on Mg and 15% on Ti. A mode can be low because its atoms are heavy, so these shares needn't show which atom is held most loosely.", "A separate calculation of its harmonic spectrum, by frozen waves, found no imaginary mode at its own wavevectors.", "The remaining notes are on the crystal's structure and ground state.", "The crystal's relaxation moved far from the starting structure."]}, "run_times": {"this_property": ["Drawing of randomly displaced supercells: 4 s on 4 vCPUs (AMD EPYC).", "r²SCAN single point, 114 runs: from 5 s (80 atoms, 4 k-points) to 20 s (80 atoms, 2×2×2 k-mesh) on 16 vCPUs, summing to 18 min.", "r²SCAN single point, 32 runs: from 12 s (48 atoms, 4 k-points) to 28 s (48 atoms, 9 k-points) on 4 vCPUs (AMD EPYC), summing to 11 min.", "r²SCAN DFPT permittivity and Born charges with their ground state (16 atoms, 63 k-points, further k-points of its own for the field's response): 20 s on 16 vCPUs (AMD EPYC).", "phono3py and FourPhonon, phonon Boltzmann transport with three-phonon scattering and randomly sampled four-phonon processes, after a fit of force constants to given forces (16 atoms, 490 three-phonon q-points): 13 min on 16 vCPUs (AMD EPYC).", "Together these used 8.9 vCPU-hours."]}}